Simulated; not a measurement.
{"material": "amorphous In₂O₃ on GaN", "family": "amorphous insulators on GaN and silicon carbide", "design": {"channel": "GaN", "host": "In", "guest": null, "share": 0.3, "nitrogen": 0}, "what": "one periodic stack of amorphous In₂O₃ and GaN(0001), with two interfaces", "formula": "Ga120In50H18N120O84", "method": "Quenched from the melt with the learned potential PET-MAD, and partly relaxed in r²SCAN with the channel's inner planes held. The barriers use this stack's line-up, HSE06 edges for the channel, and dielectric-dependent PBE0 edges for the vibrating glass. The channel is two mirrored halves, whose backs are capped with hydrogen and face each other across a gap.", "check_against_measurements": {"summary": "Barriers for holes were compared with 18 photoemission values from three groups, mostly of simple oxides on GaN. A change of insulator within one group's values was 0.63 eV off, against 1.03 eV for predicting no change, but among the metal oxides alone it was hardly better than predicting no change. Barriers for electrons failed the same check (1.6 eV off, no better than no change), and oxynitrides, the interface's own dipole and the other properties are unchecked.", "properties": {"barrier for holes": {"bar": "missed, with an error in a change of 0.63 eV, where 0.5 was allowed and predicting no change gives 1.03", "least_change_taken_as_resolved": "0.65 eV"}}, "failed": {"barrier for electrons": "an error in a change of 1.63 eV, against a bar of 0.50 and 1.60 for predicting no change"}}, "known_limit": "Against 12 measured cases on GaN and SiC, ten of this method's conduction edges were within about 0.8 eV, as often high as low. MgO's was about 3 eV too low, and that of an oxide of Al and Ti 1.5 eV too high. So a change in the barrier for electrons between insulators was no better than predicting none.", "caveats": ["By our own rule, a cell is partly crystallised if its cations' strongest Bragg peak is over half a perfect crystal's. Glassy ones have 0.15 to 0.4 of it, and some lie between.", "The hybrid's gaps of these glasses can miss those of real films by about 2 eV either way. Silica's is 9.9 eV against a measured 8.9 (Afanas'ev and Stesmans, 2000), and MgO's barriers on GaN are 2.3 eV for holes and 0.1 for electrons, against a measured 1.2 and 2.8 (Supardan and colleagues, 2019)."], "quench_ps": 13.8, "partly_crystallised": false, "strongest_bragg_peak_of_the_cations": 0.411, "barriers_ev": {"electrons": -1.546, "holes": 0.745}, "r2scan_gap_at_one_k_point_ev": 1.467, "largest_force_left_ev_angstrom": 0.153, "structure_from_learned_potential": {"lattice_angstrom": [[9.567, 5.524, 0.0], [-9.567, 5.524, 0.0], [0.0, 0.0, 48.294]], "sites_fractional": [["Ga", 0.9977, 0.4976, 0.5809], ["Ga", 0.1667, 0.8356, 0.5801], ["Ga", 0.0022, 0.0017, 0.5821], ["Ga", 0.1669, 0.3336, 0.5816], ["Ga", 0.3323, 0.6648, 0.5805], ["Ga", 0.3346, 0.1646, 0.5799], ["Ga", 0.5028, 0.5017, 0.5806], ["Ga", 0.671, 0.8337, 0.5802], ["Ga", 0.502, 0.9992, 0.5803], ["Ga", 0.6688, 0.3331, 0.5812], ["Ga", 0.8354, 0.6684, 0.5821], ["Ga", 0.8351, 0.1673, 0.583], ["N", 0.1656, 0.6661, 0.5679], ["N", 0.3354, 0.9991, 0.567], ["N", 0.1677, 0.1664, 0.5678], ["N", 0.3341, 0.4996, 0.5678], ["N", 0.501, 0.8312, 0.5677], ["N", 0.5018, 0.3327, 0.5677], ["N", 0.6688, 0.6667, 0.5672], ["N", 0.8371, 0.0029, 0.5681], ["N", 0.6695, 0.167, 0.5679], ["N", 0.8331, 0.5009, 0.5678], ["N", 0.9996, 0.8354, 0.5677], ["N", 0.0009, 0.3331, 0.5678], ["Ga", 0.1662, 0.6663, 0.5275], ["Ga", 0.3336, 0.9998, 0.527], ["Ga", 0.1664, 0.1664, 0.5275], ["Ga", 0.3332, 0.4996, 0.5274], ["Ga", 0.5002, 0.833, 0.5273], ["Ga", 0.5005, 0.3334, 0.5274], ["Ga", 0.6672, 0.6666, 0.5273], ["Ga", 0.8344, 0.0011, 0.5278], ["Ga", 0.6677, 0.1671, 0.5276], ["Ga", 0.8332, 0.5004, 0.5276], ["Ga", 0.9993, 0.8337, 0.5275], ["Ga", 1.0, 0.333, 0.5277], ["N", 0.0, 0.5, 0.5139], ["N", 0.1667, 0.8333, 0.5139], ["N", 0.0, 0.0, 0.5139], ["N", 0.1667, 0.3333, 0.5139], ["N", 0.3333, 0.6667, 0.5139], ["N", 0.3333, 0.1667, 0.5139], ["N", 0.5, 0.5, 0.5139], ["N", 0.6667, 0.8333, 0.5139], ["N", 0.5, 0.0, 0.5139], ["N", 0.6667, 0.3333, 0.5139], ["N", 0.8333, 0.6667, 0.5139], ["N", 0.8333, 0.1667, 0.5139], ["Ga", 0.0, 0.5, 0.4734], ["Ga", 0.1667, 0.8333, 0.4734], ["Ga", 0.0, 0.0, 0.4734], ["Ga", 0.1667, 0.3333, 0.4734], ["Ga", 0.3333, 0.6667, 0.4734], ["Ga", 0.3333, 0.1667, 0.4734], ["Ga", 0.5, 0.5, 0.4734], ["Ga", 0.6667, 0.8333, 0.4734], ["Ga", 0.5, 0.0, 0.4734], ["Ga", 0.6667, 0.3333, 0.4734], ["Ga", 0.8333, 0.6667, 0.4734], ["Ga", 0.8333, 0.1667, 0.4734], ["N", 0.1667, 0.6667, 0.4602], ["N", 0.3333, 1.0, 0.4602], ["N", 0.1667, 0.1667, 0.4602], ["N", 0.3333, 0.5, 0.4602], ["N", 0.5, 0.8333, 0.4602], ["N", 0.5, 0.3333, 0.4602], ["N", 0.6667, 0.6667, 0.4602], ["N", 0.8333, 1.0, 0.4602], ["N", 0.6667, 0.1667, 0.4602], ["N", 0.8333, 0.5, 0.4602], ["N", 0.0, 0.8333, 0.4602], ["N", 1.0, 0.3333, 0.4602], ["Ga", 0.1667, 0.6667, 0.4196], ["Ga", 0.3333, 1.0, 0.4196], ["Ga", 0.1667, 0.1667, 0.4196], ["Ga", 0.3333, 0.5, 0.4196], ["Ga", 0.5, 0.8333, 0.4196], ["Ga", 0.5, 0.3333, 0.4196], ["Ga", 0.6667, 0.6667, 0.4196], ["Ga", 0.8333, 1.0, 0.4196], ["Ga", 0.6667, 0.1667, 0.4196], ["Ga", 0.8333, 0.5, 0.4196], ["Ga", 0.0, 0.8333, 0.4196], ["Ga", 1.0, 0.3333, 0.4196], ["N", 0.0, 0.5, 0.4064], ["N", 0.1667, 0.8333, 0.4064], ["N", 0.0, 0.0, 0.4064], ["N", 0.1667, 0.3333, 0.4064], ["N", 0.3333, 0.6667, 0.4064], ["N", 0.3333, 0.1667, 0.4064], ["N", 0.5, 0.5, 0.4064], ["N", 0.6667, 0.8333, 0.4064], ["N", 0.5, 0.0, 0.4064], ["N", 0.6667, 0.3333, 0.4064], ["N", 0.8333, 0.6667, 0.4064], ["N", 0.8333, 0.1667, 0.4064], ["Ga", 0.0, 0.5, 0.3659], ["Ga", 0.1667, 0.8333, 0.3659], ["Ga", 0.0, 0.0, 0.3659], ["Ga", 0.1667, 0.3333, 0.3659], ["Ga", 0.3333, 0.6667, 0.3659], ["Ga", 0.3333, 0.1667, 0.3659], ["Ga", 0.5, 0.5, 0.3659], ["Ga", 0.6667, 0.8333, 0.3659], ["Ga", 0.5, 0.0, 0.3659], ["Ga", 0.6667, 0.3333, 0.3659], ["Ga", 0.8333, 0.6667, 0.3659], ["Ga", 0.8333, 0.1667, 0.3659], ["N", 0.1667, 0.6667, 0.3526], ["N", 0.3333, 1.0, 0.3526], ["N", 0.1667, 0.1667, 0.3526], ["N", 0.3333, 0.5, 0.3526], ["N", 0.5, 0.8333, 0.3526], ["N", 0.5, 0.3333, 0.3526], ["N", 0.6667, 0.6667, 0.3526], ["N", 0.8333, 1.0, 0.3526], ["N", 0.6667, 0.1667, 0.3526], ["N", 0.8333, 0.5, 0.3526], ["N", 0.0, 0.8333, 0.3526], ["N", 1.0, 0.3333, 0.3526], ["H", 0.3333, 1.0, 0.3315], ["H", 0.1667, 0.1667, 0.3315], ["H", 0.3333, 0.5, 0.3315], ["H", 0.5, 0.8333, 0.3315], ["H", 0.6667, 0.6667, 0.3315], ["H", 0.6667, 0.1667, 0.3315], ["H", 0.8333, 0.5, 0.3315], ["H", 0.0, 0.8333, 0.3315], ["H", 1.0, 0.3333, 0.3315], ["Ga", 0.0072, 0.5051, 0.9982], ["Ga", 0.171, 0.8333, 0.9994], ["Ga", 0.0086, 0.0046, 0.0011], ["Ga", 0.1753, 0.3366, 0.9984], ["Ga", 0.3376, 0.6699, 0.9995], ["Ga", 0.3401, 0.1701, 0.0002], ["Ga", 0.5071, 0.5015, 0.0002], ["Ga", 0.6692, 0.8359, 0.9999], ["Ga", 0.5025, 0.0011, 0.9985], ["Ga", 0.6748, 0.3387, 0.9992], ["Ga", 0.8385, 0.6716, 0.0006], ["Ga", 0.8373, 0.1677, 0.0064], ["N", 0.1709, 0.6667, 0.0135], ["N", 0.3376, 0.0022, 0.0132], ["N", 0.1739, 0.1717, 0.0135], ["N", 0.3388, 0.5033, 0.013], ["N", 0.5037, 0.8363, 0.0131], ["N", 0.5071, 0.3347, 0.0136], ["N", 0.6714, 0.6711, 0.0135], ["N", 0.838, 0.0014, 0.0141], ["N", 0.6702, 0.1688, 0.013], ["N", 0.8408, 0.5044, 0.013], ["N", 0.0061, 0.8369, 0.0137], ["N", 0.0059, 0.3363, 0.0121], ["Ga", 0.1674, 0.6669, 0.0534], ["Ga", 0.3336, 0.0, 0.0532], ["Ga", 0.1681, 0.1678, 0.0536], ["Ga", 0.3343, 0.5007, 0.0532], ["Ga", 0.5001, 0.8335, 0.0533], ["Ga", 0.5007, 0.3334, 0.0536], ["Ga", 0.6671, 0.667, 0.0536], ["Ga", 0.8336, 0.9984, 0.0546], ["Ga", 0.665, 0.1667, 0.054], ["Ga", 0.8345, 0.5006, 0.0532], ["Ga", 0.0012, 0.8335, 0.0537], ["Ga", 0.003, 0.3361, 0.0537], ["N", 0.0, 0.5, 0.067], ["N", 0.1667, 0.8333, 0.067], ["N", 0.0, 0.0, 0.067], ["N", 0.1667, 0.3333, 0.067], ["N", 0.3333, 0.6667, 0.067], ["N", 0.3333, 0.1667, 0.067], ["N", 0.5, 0.5, 0.067], ["N", 0.6667, 0.8333, 0.067], ["N", 0.5, 0.0, 0.067], ["N", 0.6667, 0.3333, 0.067], ["N", 0.8333, 0.6667, 0.067], ["N", 0.8333, 0.1667, 0.067], ["Ga", 0.0, 0.5, 0.1076], ["Ga", 0.1667, 0.8333, 0.1076], ["Ga", 0.0, 0.0, 0.1076], ["Ga", 0.1667, 0.3333, 0.1076], ["Ga", 0.3333, 0.6667, 0.1076], ["Ga", 0.3333, 0.1667, 0.1076], ["Ga", 0.5, 0.5, 0.1076], ["Ga", 0.6667, 0.8333, 0.1076], ["Ga", 0.5, 0.0, 0.1076], ["Ga", 0.6667, 0.3333, 0.1076], ["Ga", 0.8333, 0.6667, 0.1076], ["Ga", 0.8333, 0.1667, 0.1076], ["N", 0.1667, 0.6667, 0.1208], ["N", 0.3333, 1.0, 0.1208], ["N", 0.1667, 0.1667, 0.1208], ["N", 0.3333, 0.5, 0.1208], ["N", 0.5, 0.8333, 0.1208], ["N", 0.5, 0.3333, 0.1208], ["N", 0.6667, 0.6667, 0.1208], ["N", 0.8333, 1.0, 0.1208], ["N", 0.6667, 0.1667, 0.1208], ["N", 0.8333, 0.5, 0.1208], ["N", 0.0, 0.8333, 0.1208], ["N", 1.0, 0.3333, 0.1208], ["Ga", 0.1667, 0.6667, 0.1613], ["Ga", 0.3333, 1.0, 0.1613], ["Ga", 0.1667, 0.1667, 0.1613], ["Ga", 0.3333, 0.5, 0.1613], ["Ga", 0.5, 0.8333, 0.1613], ["Ga", 0.5, 0.3333, 0.1613], ["Ga", 0.6667, 0.6667, 0.1613], ["Ga", 0.8333, 1.0, 0.1613], ["Ga", 0.6667, 0.1667, 0.1613], ["Ga", 0.8333, 0.5, 0.1613], ["Ga", 0.0, 0.8333, 0.1613], ["Ga", 1.0, 0.3333, 0.1613], ["N", 0.0, 0.5, 0.1746], ["N", 0.1667, 0.8333, 0.1746], ["N", 0.0, 0.0, 0.1746], ["N", 0.1667, 0.3333, 0.1746], ["N", 0.3333, 0.6667, 0.1746], ["N", 0.3333, 0.1667, 0.1746], ["N", 0.5, 0.5, 0.1746], ["N", 0.6667, 0.8333, 0.1746], ["N", 0.5, 0.0, 0.1746], ["N", 0.6667, 0.3333, 0.1746], ["N", 0.8333, 0.6667, 0.1746], ["N", 0.8333, 0.1667, 0.1746], ["Ga", 0.0, 0.5, 0.2151], ["Ga", 0.1667, 0.8333, 0.2151], ["Ga", 0.0, 0.0, 0.2151], ["Ga", 0.1667, 0.3333, 0.2151], ["Ga", 0.3333, 0.6667, 0.2151], ["Ga", 0.3333, 0.1667, 0.2151], ["Ga", 0.5, 0.5, 0.2151], ["Ga", 0.6667, 0.8333, 0.2151], ["Ga", 0.5, 0.0, 0.2151], ["Ga", 0.6667, 0.3333, 0.2151], ["Ga", 0.8333, 0.6667, 0.2151], ["Ga", 0.8333, 0.1667, 0.2151], ["N", 0.1667, 0.6667, 0.2284], ["N", 0.3333, 1.0, 0.2284], ["N", 0.1667, 0.1667, 0.2284], ["N", 0.3333, 0.5, 0.2284], ["N", 0.5, 0.8333, 0.2284], ["N", 0.5, 0.3333, 0.2284], ["N", 0.6667, 0.6667, 0.2284], ["N", 0.8333, 1.0, 0.2284], ["N", 0.6667, 0.1667, 0.2284], ["N", 0.8333, 0.5, 0.2284], ["N", 0.0, 0.8333, 0.2284], ["N", 1.0, 0.3333, 0.2284], ["H", 0.3333, 1.0, 0.2495], ["H", 0.1667, 0.1667, 0.2495], ["H", 0.3333, 0.5, 0.2495], ["H", 0.5, 0.8333, 0.2495], ["H", 0.6667, 0.6667, 0.2495], ["H", 0.6667, 0.1667, 0.2495], ["H", 0.8333, 0.5, 0.2495], ["H", 0.0, 0.8333, 0.2495], ["H", 1.0, 0.3333, 0.2495], ["In", 0.9498, 0.9312, 0.8301], ["O", 0.005, 0.0034, 0.6215], ["O", 0.0554, 0.1843, 0.8059], ["O", 0.0064, 0.0178, 0.9635], ["In", 0.3996, 0.8507, 0.7678], ["In", 0.1623, 0.1665, 0.9367], ["In", 0.7394, 0.1898, 0.7626], ["O", 0.8159, 0.477, 0.6727], ["O", 0.3466, 0.6737, 0.961], ["In", 0.0108, 0.1779, 0.6466], ["O", 0.4929, 0.8157, 0.6785], ["O", 0.6105, 0.6235, 0.7564], ["O", 0.5101, 0.9954, 0.6182], ["O", 0.1722, 0.7089, 0.6781], ["O", 0.9992, 0.3301, 0.6708], ["In", 0.098, 0.343, 0.8867], ["O", 0.3867, 0.1554, 0.7187], ["In", 0.1068, 0.8547, 0.8859], ["In", 0.8437, 0.3342, 0.6458], ["In", 0.1843, 0.672, 0.9343], ["O", 0.3665, 0.8805, 0.8085], ["O", 0.5497, 0.5286, 0.8684], ["O", 0.8292, 0.6694, 0.7214], ["O", 0.7197, 0.4957, 0.8359], ["O", 0.6431, 0.999, 0.9015], ["O", 0.9871, 0.3031, 0.7577], ["O", 0.1731, 0.0046, 0.916], ["O", 0.1895, 0.3413, 0.9607], ["O", 0.6744, 0.3301, 0.6199], ["In", 0.3642, 0.512, 0.9401], ["O", 0.3576, 0.8564, 0.9142], ["O", 0.2896, 0.9171, 0.8634], ["O", 0.6786, 0.8392, 0.6181], ["O", 0.3023, 0.3218, 0.7542], ["In", 0.5694, 0.9106, 0.8205], ["O", 0.0219, 0.6689, 0.9102], ["O", 0.0633, 0.5251, 0.7181], ["O", 0.258, 0.6149, 0.7638], ["O", 0.8306, 0.8472, 0.901], ["O", 0.2263, 0.5332, 0.9057], ["In", 0.6398, 0.3154, 0.6995], ["O", 0.6045, 0.0989, 0.8418], ["O", 0.6692, 0.6637, 0.6676], ["O", 0.3531, 0.3393, 0.9163], ["O", 0.5086, 0.3275, 0.664], ["In", 0.0756, 0.8647, 0.767], ["O", 0.7199, 0.8517, 0.721], ["O", 0.7025, 0.4867, 0.9119], ["O", 0.9218, 0.25, 0.8634], ["O", 0.7778, 0.127, 0.7236], ["In", 0.7227, 0.5115, 0.7532], ["O", 0.424, 0.2284, 0.8375], ["O", 0.3764, 0.5238, 0.7079], ["O", 0.9974, 0.8519, 0.6738], ["In", 0.4908, 0.0247, 0.8809], ["O", 0.3261, 0.6703, 0.6191], ["O", 0.5885, 0.3629, 0.7833], ["O", 0.3477, 0.174, 0.9616], ["O", 0.9929, 0.4979, 0.6191], ["O", 0.6872, 0.8635, 0.9623], ["In", 0.4242, 0.2044, 0.7613], ["O", 0.3359, 0.155, 0.6183], ["In", 0.2511, 0.269, 0.8251], ["In", 0.6773, 0.5087, 0.6436], ["O", 0.2724, 0.3804, 0.8627], ["In", 0.8308, 0.0398, 0.8853], ["In", 0.5049, 0.1487, 0.6428], ["In", 0.8743, 0.1844, 0.8223], ["O", 0.6951, 0.3523, 0.9616], ["In", 0.8275, 0.8316, 0.6453], ["O", 0.8025, 0.9824, 0.8432], ["O", 0.941, 0.6182, 0.7745], ["O", 0.3335, 0.9981, 0.665], ["In", 0.6739, 0.9837, 0.6938], ["In", 0.3345, 0.0015, 0.9393], ["O", 0.6597, 0.1703, 0.6731], ["In", 0.3006, 0.9504, 0.7053], ["In", 0.2871, 0.648, 0.7049], ["O", 0.3954, 0.4624, 0.8075], ["O", 0.7691, 0.363, 0.736], ["O", 0.517, 0.7331, 0.8445], ["In", 0.6142, 0.634, 0.7089], ["O", 0.5539, 0.4225, 0.7191], ["O", 0.1073, 0.8583, 0.7252], ["O", 0.0781, 0.167, 0.7183], ["In", 0.9715, 0.2937, 0.7125], ["In", 0.7542, 0.6429, 0.8839], ["O", 0.8563, 0.0032, 0.6724], ["O", 0.931, 0.7565, 0.8581], ["In", 0.0857, 0.1782, 0.763], ["In", 0.3138, 0.2988, 0.7083], ["In", 0.9425, 0.9348, 0.7099], ["O", 0.1468, 0.0659, 0.8458], ["O", 0.833, 0.6735, 0.6199], ["In", 0.6302, 0.2875, 0.8207], ["O", 0.52, 0.0783, 0.7652], ["In", 0.8962, 0.6396, 0.817], ["In", 0.5305, 0.3405, 0.9382], ["O", 0.0095, 0.1626, 0.9097], ["O", 0.0164, 0.5127, 0.96], ["In", 0.5344, 0.8614, 0.9353], ["O", 0.513, 0.68, 0.9151], ["O", 0.1582, 0.8364, 0.6179], ["O", 0.5079, 0.4981, 0.6185], ["O", 0.5161, 0.4947, 0.9628], ["In", 0.0413, 0.5099, 0.7615], ["O", 0.1734, 0.3267, 0.6194], ["O", 0.5262, 0.7736, 0.7836], ["O", 0.7779, 0.7517, 0.8069], ["In", 0.8617, 0.5328, 0.9396], ["In", 0.2785, 0.9943, 0.8245], ["In", 0.5082, 0.8244, 0.637], ["O", 0.3783, 0.8405, 0.7255], ["In", 0.5849, 0.5977, 0.8253], ["In", 0.4207, 0.3055, 0.8779], ["O", 0.4783, 0.1833, 0.9038], ["In", 0.1531, 0.6688, 0.6368], ["O", 0.0652, 0.8373, 0.8097], ["O", 0.9488, 0.9524, 0.7581], ["In", 0.8488, 0.8511, 0.9428], ["In", 0.1644, 0.9901, 0.6453], ["In", 0.9743, 0.6518, 0.6973], ["O", 0.5086, 0.0073, 0.9609], ["In", 0.3466, 0.334, 0.6387], ["In", 0.3982, 0.5382, 0.7678], ["O", 0.8525, 0.1807, 0.6208], ["O", 0.1866, 0.8276, 0.9623], ["O", 0.7461, 0.0321, 0.7897], ["O", 0.2416, 0.0685, 0.7832], ["O", 0.2024, 0.1974, 0.6677], ["O", 0.8171, 0.3147, 0.8016], ["In", 0.4104, 0.6099, 0.8777], ["O", 0.8472, 0.686, 0.9627], ["In", 0.7281, 0.8449, 0.7673]]}, "structure_after_r2scan": {"lattice_angstrom": [[9.567, 5.524, 0.0], [-9.567, 5.524, 0.0], [0.0, 0.0, 48.294]], "sites_fractional": [["Ga", 0.9951, 0.4961, 0.5806], ["Ga", 0.1645, 0.8346, 0.581], ["Ga", 0.9998, 0.999, 0.5822], ["Ga", 0.1636, 0.3316, 0.5819], ["Ga", 0.3288, 0.6627, 0.5801], ["Ga", 0.3314, 0.1635, 0.5804], ["Ga", 0.4989, 0.4994, 0.5804], ["Ga", 0.6668, 0.8315, 0.5791], ["Ga", 0.499, 0.9978, 0.5801], ["Ga", 0.6651, 0.3299, 0.5805], ["Ga", 0.833, 0.667, 0.5815], ["Ga", 0.8329, 0.1646, 0.5821], ["N", 0.1626, 0.6656, 0.568], ["N", 0.3323, 0.9981, 0.5674], ["N", 0.1647, 0.1646, 0.5681], ["N", 0.3305, 0.4973, 0.5678], ["N", 0.4974, 0.8299, 0.5674], ["N", 0.4985, 0.3307, 0.5677], ["N", 0.6659, 0.6643, 0.5671], ["N", 0.8352, 0.0001, 0.568], ["N", 0.6669, 0.1644, 0.5677], ["N", 0.8301, 0.499, 0.5678], ["N", 0.9982, 0.8338, 0.5679], ["N", 0.9987, 0.3318, 0.5677], ["Ga", 0.1659, 0.6666, 0.5274], ["Ga", 0.3331, 0.9998, 0.5271], ["Ga", 0.1661, 0.1663, 0.5276], ["Ga", 0.3327, 0.4992, 0.5274], ["Ga", 0.4996, 0.8329, 0.527], ["Ga", 0.4999, 0.3329, 0.5273], ["Ga", 0.6668, 0.6661, 0.5271], ["Ga", 0.8345, 0.0009, 0.5275], ["Ga", 0.6673, 0.1666, 0.5273], ["Ga", 0.8329, 0.5002, 0.5274], ["Ga", 0.9995, 0.8337, 0.5275], ["Ga", 0.0, 0.333, 0.5275], ["N", 0.0, 0.5, 0.5139], ["N", 0.1667, 0.8333, 0.5139], ["N", 0.0, 0.0, 0.5139], ["N", 0.1667, 0.3333, 0.5139], ["N", 0.3333, 0.6667, 0.5139], ["N", 0.3333, 0.1667, 0.5139], ["N", 0.5, 0.5, 0.5139], ["N", 0.6667, 0.8333, 0.5139], ["N", 0.5, 0.0, 0.5139], ["N", 0.6667, 0.3333, 0.5139], ["N", 0.8333, 0.6667, 0.5139], ["N", 0.8333, 0.1667, 0.5139], ["Ga", 0.0, 0.5, 0.4734], ["Ga", 0.1667, 0.8333, 0.4734], ["Ga", 0.0, 0.0, 0.4734], ["Ga", 0.1667, 0.3333, 0.4734], ["Ga", 0.3333, 0.6667, 0.4734], ["Ga", 0.3333, 0.1667, 0.4734], ["Ga", 0.5, 0.5, 0.4734], ["Ga", 0.6667, 0.8333, 0.4734], ["Ga", 0.5, 0.0, 0.4734], ["Ga", 0.6667, 0.3333, 0.4734], ["Ga", 0.8333, 0.6667, 0.4734], ["Ga", 0.8333, 0.1667, 0.4734], ["N", 0.1667, 0.6667, 0.4602], ["N", 0.3333, 1.0, 0.4602], ["N", 0.1667, 0.1667, 0.4602], ["N", 0.3333, 0.5, 0.4602], ["N", 0.5, 0.8333, 0.4602], ["N", 0.5, 0.3333, 0.4602], ["N", 0.6667, 0.6667, 0.4602], ["N", 0.8333, 1.0, 0.4602], ["N", 0.6667, 0.1667, 0.4602], ["N", 0.8333, 0.5, 0.4602], ["N", 0.0, 0.8333, 0.4602], ["N", 1.0, 0.3333, 0.4602], ["Ga", 0.1667, 0.6667, 0.4196], ["Ga", 0.3333, 1.0, 0.4196], ["Ga", 0.1667, 0.1667, 0.4196], ["Ga", 0.3333, 0.5, 0.4196], ["Ga", 0.5, 0.8333, 0.4196], ["Ga", 0.5, 0.3333, 0.4196], ["Ga", 0.6667, 0.6667, 0.4196], ["Ga", 0.8333, 1.0, 0.4196], ["Ga", 0.6667, 0.1667, 0.4196], ["Ga", 0.8333, 0.5, 0.4196], ["Ga", 0.0, 0.8333, 0.4196], ["Ga", 1.0, 0.3333, 0.4196], ["N", 0.0, 0.5, 0.4064], ["N", 0.1667, 0.8333, 0.4064], ["N", 0.0, 0.0, 0.4064], ["N", 0.1667, 0.3333, 0.4064], ["N", 0.3333, 0.6667, 0.4064], ["N", 0.3333, 0.1667, 0.4064], ["N", 0.5, 0.5, 0.4064], ["N", 0.6667, 0.8333, 0.4064], ["N", 0.5, 0.0, 0.4064], ["N", 0.6667, 0.3333, 0.4064], ["N", 0.8333, 0.6667, 0.4064], ["N", 0.8333, 0.1667, 0.4064], ["Ga", 0.0, 0.5, 0.3659], ["Ga", 0.1667, 0.8333, 0.3659], ["Ga", 0.0, 0.0, 0.3659], ["Ga", 0.1667, 0.3333, 0.3659], ["Ga", 0.3333, 0.6667, 0.3659], ["Ga", 0.3333, 0.1667, 0.3659], ["Ga", 0.5, 0.5, 0.3659], ["Ga", 0.6667, 0.8333, 0.3659], ["Ga", 0.5, 0.0, 0.3659], ["Ga", 0.6667, 0.3333, 0.3659], ["Ga", 0.8333, 0.6667, 0.3659], ["Ga", 0.8333, 0.1667, 0.3659], ["N", 0.1667, 0.6667, 0.3526], ["N", 0.3333, 1.0, 0.3526], ["N", 0.1667, 0.1667, 0.3526], ["N", 0.3333, 0.5, 0.3526], ["N", 0.5, 0.8333, 0.3526], ["N", 0.5, 0.3333, 0.3526], ["N", 0.6667, 0.6667, 0.3526], ["N", 0.8333, 1.0, 0.3526], ["N", 0.6667, 0.1667, 0.3526], ["N", 0.8333, 0.5, 0.3526], ["N", 0.0, 0.8333, 0.3526], ["N", 1.0, 0.3333, 0.3526], ["H", 0.3333, 1.0, 0.3315], ["H", 0.1667, 0.1667, 0.3315], ["H", 0.3333, 0.5, 0.3315], ["H", 0.5, 0.8333, 0.3315], ["H", 0.6667, 0.6667, 0.3315], ["H", 0.6667, 0.1667, 0.3315], ["H", 0.8333, 0.5, 0.3315], ["H", 0.0, 0.8333, 0.3315], ["H", 1.0, 0.3333, 0.3315], ["Ga", 0.0037, 0.5047, 0.9979], ["Ga", 0.1682, 0.8333, 0.9993], ["Ga", 0.0048, 0.0035, 0.0012], ["Ga", 0.1717, 0.3361, 0.9988], ["Ga", 0.334, 0.6693, 0.9994], ["Ga", 0.3369, 0.1694, 0.0003], ["Ga", 0.504, 0.5014, 1.0], ["Ga", 0.666, 0.8352, 0.9999], ["Ga", 0.4994, 0.0008, 0.9985], ["Ga", 0.6713, 0.338, 0.9991], ["Ga", 0.8356, 0.6705, 0.0007], ["Ga", 0.835, 0.1677, 0.0061], ["N", 0.1677, 0.6665, 0.0132], ["N", 0.3349, 0.0018, 0.0132], ["N", 0.1706, 0.1708, 0.0135], ["N", 0.3361, 0.5032, 0.0129], ["N", 0.5007, 0.8358, 0.013], ["N", 0.5043, 0.3347, 0.0135], ["N", 0.6686, 0.6704, 0.0135], ["N", 0.8347, 0.0008, 0.014], ["N", 0.6677, 0.1684, 0.0128], ["N", 0.8379, 0.5033, 0.0129], ["N", 0.0034, 0.8363, 0.0136], ["N", 0.0031, 0.3366, 0.0122], ["Ga", 0.1669, 0.6668, 0.0533], ["Ga", 0.3332, 1.0, 0.0533], ["Ga", 0.1678, 0.1676, 0.0536], ["Ga", 0.3341, 0.5009, 0.0532], ["Ga", 0.4996, 0.8335, 0.0533], ["Ga", 0.5005, 0.3336, 0.0535], ["Ga", 0.6667, 0.6669, 0.0536], ["Ga", 0.8332, 0.9984, 0.0545], ["Ga", 0.6647, 0.1667, 0.0539], ["Ga", 0.8343, 0.5005, 0.0533], ["Ga", 0.0009, 0.8334, 0.0537], ["Ga", 0.0025, 0.3361, 0.0537], ["N", 0.0, 0.5, 0.067], ["N", 0.1667, 0.8333, 0.067], ["N", 0.0, 0.0, 0.067], ["N", 0.1667, 0.3333, 0.067], ["N", 0.3333, 0.6667, 0.067], ["N", 0.3333, 0.1667, 0.067], ["N", 0.5, 0.5, 0.067], ["N", 0.6667, 0.8333, 0.067], ["N", 0.5, 0.0, 0.067], ["N", 0.6667, 0.3333, 0.067], ["N", 0.8333, 0.6667, 0.067], ["N", 0.8333, 0.1667, 0.067], ["Ga", 0.0, 0.5, 0.1076], ["Ga", 0.1667, 0.8333, 0.1076], ["Ga", 0.0, 0.0, 0.1076], ["Ga", 0.1667, 0.3333, 0.1076], ["Ga", 0.3333, 0.6667, 0.1076], ["Ga", 0.3333, 0.1667, 0.1076], ["Ga", 0.5, 0.5, 0.1076], ["Ga", 0.6667, 0.8333, 0.1076], ["Ga", 0.5, 0.0, 0.1076], ["Ga", 0.6667, 0.3333, 0.1076], ["Ga", 0.8333, 0.6667, 0.1076], ["Ga", 0.8333, 0.1667, 0.1076], ["N", 0.1667, 0.6667, 0.1208], ["N", 0.3333, 1.0, 0.1208], ["N", 0.1667, 0.1667, 0.1208], ["N", 0.3333, 0.5, 0.1208], ["N", 0.5, 0.8333, 0.1208], ["N", 0.5, 0.3333, 0.1208], ["N", 0.6667, 0.6667, 0.1208], ["N", 0.8333, 1.0, 0.1208], ["N", 0.6667, 0.1667, 0.1208], ["N", 0.8333, 0.5, 0.1208], ["N", 0.0, 0.8333, 0.1208], ["N", 1.0, 0.3333, 0.1208], ["Ga", 0.1667, 0.6667, 0.1613], ["Ga", 0.3333, 1.0, 0.1613], ["Ga", 0.1667, 0.1667, 0.1613], ["Ga", 0.3333, 0.5, 0.1613], ["Ga", 0.5, 0.8333, 0.1613], ["Ga", 0.5, 0.3333, 0.1613], ["Ga", 0.6667, 0.6667, 0.1613], ["Ga", 0.8333, 1.0, 0.1613], ["Ga", 0.6667, 0.1667, 0.1613], ["Ga", 0.8333, 0.5, 0.1613], ["Ga", 0.0, 0.8333, 0.1613], ["Ga", 1.0, 0.3333, 0.1613], ["N", 0.0, 0.5, 0.1746], ["N", 0.1667, 0.8333, 0.1746], ["N", 0.0, 0.0, 0.1746], ["N", 0.1667, 0.3333, 0.1746], ["N", 0.3333, 0.6667, 0.1746], ["N", 0.3333, 0.1667, 0.1746], ["N", 0.5, 0.5, 0.1746], ["N", 0.6667, 0.8333, 0.1746], ["N", 0.5, 0.0, 0.1746], ["N", 0.6667, 0.3333, 0.1746], ["N", 0.8333, 0.6667, 0.1746], ["N", 0.8333, 0.1667, 0.1746], ["Ga", 0.0, 0.5, 0.2151], ["Ga", 0.1667, 0.8333, 0.2151], ["Ga", 0.0, 0.0, 0.2151], ["Ga", 0.1667, 0.3333, 0.2151], ["Ga", 0.3333, 0.6667, 0.2151], ["Ga", 0.3333, 0.1667, 0.2151], ["Ga", 0.5, 0.5, 0.2151], ["Ga", 0.6667, 0.8333, 0.2151], ["Ga", 0.5, 0.0, 0.2151], ["Ga", 0.6667, 0.3333, 0.2151], ["Ga", 0.8333, 0.6667, 0.2151], ["Ga", 0.8333, 0.1667, 0.2151], ["N", 0.1667, 0.6667, 0.2284], ["N", 0.3333, 1.0, 0.2284], ["N", 0.1667, 0.1667, 0.2284], ["N", 0.3333, 0.5, 0.2284], ["N", 0.5, 0.8333, 0.2284], ["N", 0.5, 0.3333, 0.2284], ["N", 0.6667, 0.6667, 0.2284], ["N", 0.8333, 1.0, 0.2284], ["N", 0.6667, 0.1667, 0.2284], ["N", 0.8333, 0.5, 0.2284], ["N", 0.0, 0.8333, 0.2284], ["N", 1.0, 0.3333, 0.2284], ["H", 0.3333, 1.0, 0.2495], ["H", 0.1667, 0.1667, 0.2495], ["H", 0.3333, 0.5, 0.2495], ["H", 0.5, 0.8333, 0.2495], ["H", 0.6667, 0.6667, 0.2495], ["H", 0.6667, 0.1667, 0.2495], ["H", 0.8333, 0.5, 0.2495], ["H", 0.0, 0.8333, 0.2495], ["H", 1.0, 0.3333, 0.2495], ["In", 0.9316, 0.9278, 0.8285], ["O", 0.9985, 0.9946, 0.6221], ["O", 0.0225, 0.1608, 0.8065], ["O", 0.9971, 0.0139, 0.9636], ["In", 0.3687, 0.8451, 0.7625], ["In", 0.1504, 0.1645, 0.937], ["In", 0.714, 0.1802, 0.7635], ["O", 0.8013, 0.4635, 0.6705], ["O", 0.3363, 0.672, 0.9608], ["In", 0.9999, 0.1723, 0.6471], ["O", 0.487, 0.7823, 0.677], ["O", 0.5845, 0.6004, 0.7529], ["O", 0.4973, 0.9914, 0.6183], ["O", 0.1644, 0.7086, 0.6784], ["O", 0.9752, 0.3175, 0.6707], ["In", 0.0812, 0.3348, 0.8858], ["O", 0.2321, 0.0685, 0.7304], ["In", 0.0836, 0.8596, 0.8848], ["In", 0.8326, 0.3249, 0.6438], ["In", 0.1717, 0.6723, 0.9335], ["O", 0.3378, 0.8687, 0.8042], ["O", 0.5311, 0.5215, 0.8689], ["O", 0.7857, 0.6185, 0.7192], ["O", 0.6986, 0.49, 0.835], ["O", 0.6297, 0.9918, 0.9017], ["O", 0.9616, 0.3196, 0.7585], ["O", 0.1634, 0.0053, 0.9157], ["O", 0.1797, 0.3394, 0.961], ["O", 0.6647, 0.3218, 0.6193], ["In", 0.3516, 0.5093, 0.94], ["O", 0.3473, 0.8522, 0.9142], ["O", 0.2681, 0.8997, 0.8637], ["O", 0.666, 0.8339, 0.6169], ["O", 0.2642, 0.3171, 0.7549], ["In", 0.5317, 0.8894, 0.8179], ["O", 0.007, 0.6711, 0.9098], ["O", 0.0365, 0.5185, 0.7145], ["O", 0.2546, 0.6084, 0.7518], ["O", 0.8281, 0.8413, 0.9007], ["O", 0.2087, 0.5272, 0.9046], ["In", 0.6251, 0.312, 0.6977], ["O", 0.5732, 0.0749, 0.8411], ["O", 0.6795, 0.6579, 0.6681], ["O", 0.3395, 0.336, 0.9167], ["O", 0.5035, 0.3283, 0.6634], ["In", 0.0997, 0.9217, 0.7656], ["O", 0.6941, 0.8384, 0.721], ["O", 0.6898, 0.48, 0.9114], ["O", 0.8998, 0.2387, 0.864], ["O", 0.7574, 0.1034, 0.7259], ["In", 0.7027, 0.4904, 0.7544], ["O", 0.4059, 0.2175, 0.8394], ["O", 0.3641, 0.5064, 0.7026], ["O", 0.0252, 0.8623, 0.6872], ["In", 0.4728, 0.0121, 0.8811], ["O", 0.3195, 0.666, 0.6187], ["O", 0.5658, 0.3485, 0.7834], ["O", 0.3394, 0.1725, 0.9617], ["O", 0.9862, 0.4946, 0.6189], ["O", 0.6783, 0.857, 0.9619], ["In", 0.401, 0.2022, 0.7594], ["O", 0.3272, 0.1534, 0.6191], ["In", 0.2304, 0.2467, 0.8234], ["In", 0.6699, 0.503, 0.6416], ["O", 0.2515, 0.3637, 0.8616], ["In", 0.8175, 0.031, 0.8863], ["In", 0.4918, 0.1427, 0.6431], ["In", 0.8374, 0.1604, 0.8241], ["O", 0.6857, 0.3507, 0.9614], ["In", 0.81, 0.8282, 0.6436], ["O", 0.7817, 0.9658, 0.8446], ["O", 0.895, 0.572, 0.7768], ["O", 0.3266, 0.0115, 0.6694], ["In", 0.6068, 0.9625, 0.7002], ["In", 0.3258, 0.0012, 0.9389], ["O", 0.6382, 0.1537, 0.6743], ["In", 0.2404, 0.9137, 0.7061], ["In", 0.279, 0.6393, 0.7049], ["O", 0.371, 0.4493, 0.8071], ["O", 0.7473, 0.3437, 0.7331], ["O", 0.4851, 0.7159, 0.8423], ["In", 0.5943, 0.6257, 0.7074], ["O", 0.4822, 0.3335, 0.7222], ["O", 0.1479, 0.7873, 0.7449], ["O", 0.0436, 0.1815, 0.7177], ["In", 0.9256, 0.2936, 0.7125], ["In", 0.7392, 0.6342, 0.8831], ["O", 0.8489, 0.9922, 0.6706], ["O", 0.911, 0.7472, 0.8559], ["In", 0.0471, 0.1895, 0.7629], ["In", 0.2679, 0.2769, 0.7102], ["In", 0.9149, 0.9599, 0.7095], ["O", 0.1236, 0.0467, 0.8484], ["O", 0.8286, 0.6739, 0.6196], ["In", 0.6043, 0.2781, 0.8217], ["O", 0.4932, 0.0717, 0.7596], ["In", 0.8753, 0.6394, 0.8154], ["In", 0.5196, 0.3377, 0.9381], ["O", 0.9957, 0.1591, 0.9103], ["O", 0.0086, 0.5129, 0.9595], ["In", 0.523, 0.8559, 0.9356], ["O", 0.4984, 0.6753, 0.9144], ["O", 0.1551, 0.8355, 0.6193], ["O", 0.499, 0.4933, 0.6184], ["O", 0.5052, 0.4926, 0.9625], ["In", 0.0417, 0.542, 0.7574], ["O", 0.1645, 0.321, 0.6199], ["O", 0.4946, 0.7595, 0.7799], ["O", 0.7481, 0.74, 0.8048], ["In", 0.8505, 0.528, 0.9391], ["In", 0.2572, 0.9782, 0.8257], ["In", 0.4998, 0.8236, 0.6366], ["O", 0.3958, 0.8582, 0.7187], ["In", 0.5605, 0.5816, 0.8256], ["In", 0.3982, 0.2955, 0.8785], ["O", 0.4637, 0.1751, 0.9039], ["In", 0.1481, 0.6629, 0.637], ["O", 0.0426, 0.8408, 0.806], ["O", 0.934, 0.9559, 0.7553], ["In", 0.8416, 0.8456, 0.9428], ["In", 0.1581, 0.9888, 0.6469], ["In", 0.9467, 0.6334, 0.6954], ["O", 0.499, 0.0035, 0.9609], ["In", 0.3375, 0.3335, 0.6402], ["In", 0.3802, 0.5305, 0.7678], ["O", 0.8437, 0.1712, 0.6199], ["O", 0.1778, 0.8281, 0.9619], ["O", 0.7169, 0.0119, 0.7893], ["O", 0.2457, 0.0984, 0.7908], ["O", 0.188, 0.1896, 0.6683], ["O", 0.7758, 0.2831, 0.8032], ["In", 0.3917, 0.6018, 0.8775], ["O", 0.8378, 0.6803, 0.9628], ["In", 0.7044, 0.829, 0.7668]]}, "definitions": "The barrier for holes is the channel's valence edge less the insulator's, and that for electrons is the insulator's conduction edge less the channel's. By our own rule, the glass's valence edge passes over one filled level for every 20 anions, which in oxides usually puts it 0.2 to 0.7 eV under the highest, and with nitrogen can put it further. Its conduction edge passes over up to as many empty levels that are spread over fewer than ten atoms.", "run_times": ["r²SCAN and HSE06 on the channel's crystal (4 atoms): 11 s on 16 vCPUs (Intel Xeon).", "melt, quench and vibrations of the glass with PET-MAD, 6 runs (115 atoms): 1,498 to 3,510 s each on 4 vCPUs (AMD EPYC, Intel Xeon).", "r²SCAN relaxation of the glass in the DFT code, 6 runs (115 atoms): 99 to 531 s each on 16 vCPUs (AMD EPYC, Intel Xeon).", "levels of the glass in the DFT code, once with HSE06 and twice with dielectric-dependent PBE0, 6 runs (115 atoms): 359 to 813 s each on 16 vCPUs (AMD EPYC, Intel Xeon).", "melt and quench of the insulator on the channel with PET-MAD, 10 runs (302 atoms): 942 to 2,006 s each on 16 vCPUs (AMD EPYC, Intel Xeon).", "r²SCAN relaxation of the stack in the DFT code, 10 runs (392 atoms): 394 to 860 s each on 16 vCPUs (AMD EPYC, Intel Xeon)."]}